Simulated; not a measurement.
{"formula": "Li2NiCoF6", "space_group": "R3", "property": "electric field gradients and quadrupole couplings", "method": {"name": "r²SCAN+U (U = 2.4 eV on Ni and 2.3 eV on Co)", "program": "our DFT code", "known_error": "In our tests on 74 crystals, none a known magnet or with a U, 83 quadrupole couplings lay typically 10% from the measured ones, but small ones can be far off, and in four salts with nearly degenerate d orbitals Fe's Mössbauer splittings were mostly 1.6 to 3 times too large."}, "notes": ["The gradients are for atoms at rest. Vzz is the tensor's principal value of largest size. A coupling is the size of eQVzz/h, for the isotope's tabulated quadrupole moment Q (Stone, IAEA, INDC(NDS)-0833, 2021). A site's number counts its element's sites in the structure's order.", "The gradient at Ni is less sure than the known error says. In our repeats of gradients over 0.3 × 10²¹ V/m² that passed our other checks, our DFT code's and VASP's sizes differed by over a quarter at 17 of 48 sites of Ni and 12 of 44 of Ir, against 4% of all others.", "The gradients are those of the magnetic state, whose order, uneven filling of the orbitals or slight distortion can give a site a gradient or an asymmetry that the structure's symmetry forbids. Where it makes a site's atoms differ, the largest is given. An NQR line leaves out the hyperfine field of that order, which would split it.", "The remaining notes are on the crystal's structure and ground state.", "In our tests on five chlorides and bromides, the gap in r²SCAN with a U was up to 1.5 eV too narrow. We have tested no fluoride, whose gap may be several eV too narrow.", "r²SCAN+U can choose the wrong magnetic order, or give one to a crystal that really has none."], "caution": "The crystal's structure or ground state is in some doubt; see the notes after the results.", "values": {"sites": {"Li1": {"Vzz_1e21_V_per_m2": 0.063, "asymmetry": 0.0, "isotope": "7Li", "quadrupole_coupling_size_MHz": 0.061, "highest_NQR_line_MHz": 0.03}, "Li2": {"Vzz_1e21_V_per_m2": 0.066, "asymmetry": 0.0, "isotope": "7Li", "quadrupole_coupling_size_MHz": 0.064, "highest_NQR_line_MHz": 0.032}, "Ni": {"Vzz_1e21_V_per_m2": -0.093, "asymmetry": 0.0, "isotope": "61Ni", "quadrupole_coupling_size_MHz": 0.364, "highest_NQR_line_MHz": 0.182}, "Co": {"Vzz_1e21_V_per_m2": 9.32, "asymmetry": 0.0, "Vzz_axis": "along c", "isotope": "59Co", "quadrupole_coupling_size_MHz": 94.6, "highest_NQR_line_MHz": 20.3}, "F1": {"Vzz_1e21_V_per_m2": 7.11, "asymmetry": 0.35}, "F2": {"Vzz_1e21_V_per_m2": 7.03, "asymmetry": 0.34}}}, "structure": {"cell": {"a": 5.066, "c": 13.758}, "sites": [["Li", "3a", 0, 0, 0], ["Li", "3a", 0, 0, 0.4979], ["Ni", "3a", 0, 0, 0.7031], ["Co", "3a", 0, 0, 0.2065], ["F", "9b", 0.0228, 0.6702, 0.7755], ["F", "9b", 0.0234, 0.3608, 0.2761]], "relaxed_in": "r²SCAN+U (U = 2.4 eV on Ni and 2.3 eV on Co)", "starting_structure": "a calculated one from the Alexandria database"}, "ground_state": {"method": "r²SCAN+U", "program": "our DFT code", "energy_above_hull_meV_per_atom": 14, "magnetic_order": "ferrimagnetic"}, "notes_on_the_results": {"notes": ["By Löwdin's projections, Co's d orbitals hold 7.19 electrons, and dxy + dx²−y² − (dxz + dyz)/2 − dz² is +0.33, with z along the axis of Vzz. These counts move charge from anions to cations, so they compare only between sites with like neighbours, and to about 0.03 electron. A positive imbalance makes Vzz more positive, but uneven p orbitals, which aren't counted, often outweigh it.", "The remaining notes are on the crystal's structure and ground state.", "The electrons with a U may settle in several states, and this is the lowest that a search found in this cell."]}, "run_times": {"this_property": ["Our DFT code, r²SCAN+U single point with electric field gradients (10 atoms, 432 k-points, spin-polarised): 19 s on 16 vCPUs (Intel Xeon).", "Our DFT code, r²SCAN+U single point (10 atoms, 432 k-points, spin-polarised): 31 s on 16 vCPUs (Intel Xeon).", "Together these used 13 vCPU-minutes."]}}